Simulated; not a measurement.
{"title": "The residual resistivity of IrSi (MnP type) with O between the sites, 6.0 for each 100 of all its sites", "composition, at.%": {"Si": 47.2, "Ir": 47.2, "O": 5.7}, "the perfect crystal": "IrSi (MnP type), Pnma (62)", "series": ["The residual resistivity of IrSi (MnP type) with O between the sites", "The residual resistivity of IrSi (MnP type) with defects, about 6 for each 100 of all the crystal's sites", "The residual resistivity of conductors with O between the sites, about 6 for each 100 of all the crystal's sites"], "method": "The Kubo–Greenwood formula, summed by our own script on the levels and velocities of plane-wave PAW DFT in VASP 6.6.1, in r²SCAN, PBEsol and LDA, all on structures that PBEsol relaxed at 520 eV on 2×2×2 k-points. Each method has one self-consistent run on each cell, on 8 other inequivalent k-points, at 400 eV, with a Gaussian smearing of 0.1 eV and the PBE PAW datasets O, Si and Ir. The runs have no spin, and no moments were tried. A periodic cell conducts perfectly by itself, so each one's conductivity, as a mean over directions, was summed with an added scattering rate η of 0.1 to 0.5 eV (a Lorentzian's half width), and fitted to 1/(ρ + aη) + cη. The result is the cells' mean ρ, and the extrapolation is our own. The atoms are at rest, so it leaves out phonons, as well as grain boundaries, surfaces, spin–orbit coupling and localisation beyond the cell.", "structures found by": "Three supercells of different shapes each had 100 Si and 100 Ir sites. In each, 12 O atoms were put at random, but at least 2.45 Å apart, on images of one place. That place is the lowest that the learned potential PET-MAD found for a lone one, by relaxing it from 8 holes and points between neighbours. Each cell was shaken and relaxed on PET-MAD, and PBEsol then relaxed its atoms and its cell. The disorder is frozen in, and wasn't annealed. We didn't calculate whether the crystal would hold so much, or would hold it in this form, so a real film may instead have other defects, clusters or a second phase.", "our tests": "We compared about 680 of our results with about 3 defects for each 100 sites, in PBEsol, with the dilute limit by another method and program, which they needn't match exactly. In hosts with ample carriers, about 530 defects with no spin gave a median of 0.99 times that limit, with four fifths between 0.78 and 1.22 times, and all between 0.3 and 2.5. Another 70 weak scatterers, whose limit is under 5 µΩ·cm, gave 0.8 to 2.3 times, and 34 that were run with spin 0.2 to 1.9. In semimetals and other hosts with few carriers, 46 gave 0.1 to 3.3 times. That leaves out the cases that we call unresolved and ten whose guests lay in another place, and no larger amount was compared. The functionals share these errors, so their spread is no bound on them.", "lab check": "This method narrowly passed its lab check on crystals. r²SCAN (or PBEsol, for three with moments) was off by a factor of 1.32 on average, where our limit for passing is 1.35, against the measured residual resistivities of 21 crystals with 2 to 26% of vacancies or solutes. It gave 0.6 to 1.3 times the measured value, but 3.5 times for one nitride whose perfect crystal is unstable. It put in the right order all ten pairs that differ only in amount, and whose measured values differ by over 20%. None had interstitials or exchanged atoms, and none was of NiAl, TiN, Ru, Mo, Rh or Ir.", "doubts": ["Some of these results are doubtful; see the notes after them."], "results": {"r²SCAN": {"the residual resistivity, in µΩ·cm": 305, "the same from each cell alone, µΩ·cm": [302, 329, 284], "the same from η of 0.2 to 0.6 eV, µΩ·cm": 310, "the same for the perfect crystal, which should give zero, µΩ·cm": 1.8, "states at the Fermi level, per eV and atom": 0.28, "the perfect crystal's states there": 0.32}, "PBEsol": {"the residual resistivity, in µΩ·cm": 285, "the same from each cell alone, µΩ·cm": [288, 305, 263], "the same from η of 0.2 to 0.6 eV, µΩ·cm": 289, "the same for the perfect crystal, which should give zero, µΩ·cm": 2.3, "states at the Fermi level, per eV and atom": 0.31, "the perfect crystal's states there": 0.36}, "LDA": {"the residual resistivity, in µΩ·cm": 282, "the same from each cell alone, µΩ·cm": [285, 301, 260], "the same from η of 0.2 to 0.6 eV, µΩ·cm": 286, "the same for the perfect crystal, which should give zero, µΩ·cm": 2.3, "states at the Fermi level, per eV and atom": 0.31, "the perfect crystal's states there": 0.36}}, "the methods' range, as % of their mean": 8, "the resistivity over the number of defects for each 100 of all the sites, µΩ·cm": {"r²SCAN": 51, "PBEsol": 48, "LDA": 47}, "each element's rough share of the states at the Fermi level within the atoms' spheres, in r²SCAN, %": {"Si": 10, "Ir": 85, "O": 5}, "the relaxed cells, in PBEsol": {"density, g/cm³": 12.5, "the perfect crystal's density, g/cm³": 13.0, "swelling over the perfect crystal with as many sites, % by volume (unsure by 0.5 points or more)": 5.3, "a guest's mean number of host atoms within 1.25 times its distance from the second nearest": {"Si": 1.5, "Ir": 3.0}, "the largest principal strain of any cell against the perfect crystal, at equal volumes, % (unsure by up to 2 points)": 2.2, "rms move of the atoms from their sites, Å": 0.22, "shortest and typical distance from an atom of the first element to the nearest of the second, Å": {"O–O": [3.36, 4.03], "O–Ir": [2.06, 2.11], "O–Si": [1.66, 1.68], "Ir–Ir": [2.66, 2.82], "Ir–Si": [2.23, 2.37], "Si–Si": [2.44, 2.69]}}, "the first cell": {"vectors, Å": [[-5.54, -3.301, 12.599], [-5.566, 13.472, 0.06], [-11.112, -6.757, -6.355]], "atoms, Å": [["O", -8.75, 4.39, 3.55], ["O", -9.01, -2.36, -2.69], ["O", -8.66, 4.04, -2.61], ["O", -8.92, 0.84, 10.12], ["O", -13.35, 2.52, -3.7], ["O", -10.51, 2.68, 6.92], ["O", -10.71, -4.08, 0.35], ["O", -13.25, 5.71, 2.66], ["O", -18.88, 2.59, 2.57], ["O", -4.97, 2.52, 0.55], ["O", -13.39, -4.22, 2.38], ["O", -11.6, 7.66, -0.46], ["Si", -10.67, -2.55, -2.63], ["Si", -12.11, -4.18, 9.0], ["Si", -7.32, -2.42, -0.41], ["Si", -14.88, -4.24, 6.57], ["Si", -10.1, 0.7, -2.88], ["Si", -12.09, -1.06, 8.94], ["Si", -7.24, 0.75, -0.27], ["Si", -14.9, -0.9, 6.7], ["Si", -15.59, 0.82, 3.72], ["Si", -12.11, 2.39, 2.78], ["Si", -13.0, 0.83, 5.74], ["Si", -15.06, 2.49, 0.44], ["Si", -10.33, 4.15, -2.71], ["Si", -12.14, 2.74, 9.06], ["Si", -7.13, 4.25, -0.51], ["Si", -14.85, 2.64, 6.7], ["Si", -15.63, 4.31, 3.68], ["Si", -11.59, 5.95, 2.52], ["Si", -12.86, 4.34, 5.95], ["Si", -14.85, 5.77, 0.42], ["Si", -10.1, 7.61, -2.72], ["Si", -12.22, 6.02, 9.11], ["Si", -7.33, 7.73, -0.28], ["Si", -14.88, 6.01, 6.85], ["Si", -10.08, -5.92, 3.54], ["Si", -12.23, 9.45, 2.85], ["Si", -12.87, 7.68, 5.96], ["Si", -9.04, -4.08, 0.45], ["Si", -10.03, -5.77, 9.76], ["Si", -12.05, 9.25, 9.08], ["Si", -7.34, 10.94, -0.43], ["Si", -9.36, -4.2, 6.61], ["Si", -10.09, -2.42, 3.65], ["Si", -6.61, -0.84, 2.83], ["Si", -7.39, -2.51, 5.86], ["Si", -9.35, -0.76, 0.42], ["Si", -10.06, -2.6, 9.71], ["Si", -6.5, -0.86, 9.04], ["Si", -1.6, 0.7, -0.44], ["Si", -9.41, -0.9, 6.69], ["Si", -10.04, 0.83, 3.54], ["Si", -6.53, 2.47, 2.78], ["Si", -7.27, 0.71, 5.94], ["Si", -9.35, 2.36, 0.28], ["Si", -10.61, 0.89, 10.15], ["Si", -6.63, 2.65, 9.01], ["Si", -7.28, 1.01, 12.22], ["Si", -8.83, 2.55, 7.0], ["Si", -10.4, 4.18, 3.72], ["Si", -6.57, 6.14, 2.75], ["Si", -7.28, 4.33, 5.85], ["Si", -9.23, 5.86, 0.55], ["Si", -10.07, 4.37, 9.85], ["Si", -17.63, -0.82, 2.79], ["Si", -18.39, -2.44, 5.88], ["Si", -9.35, 5.97, 6.59], ["Si", -10.15, 7.84, 3.66], ["Si", -6.63, 9.38, 2.83], ["Si", -7.24, 7.74, 5.95], ["Si", -9.36, 9.42, 0.41], ["Si", -10.06, 7.53, 9.86], ["Si", -17.19, 2.56, 2.65], ["Si", -18.41, 0.9, 5.81], ["Si", -9.4, 9.31, 6.81], ["Si", -4.55, -2.51, 3.51], ["Si", -17.66, 5.79, -3.53], ["Si", -18.43, 4.24, -0.31], ["Si", -3.76, -0.88, 0.31], ["Si", -4.62, -2.44, 9.97], ["Si", -17.71, 5.9, 2.91], ["Si", -18.39, 4.31, 5.97], ["Si", -3.92, -0.85, 6.66], ["Si", -4.49, 0.79, 3.67], ["Si", -12.2, -4.37, -3.78], ["Si", -12.93, -6.03, -0.54], ["Si", -3.3, 2.48, 0.63], ["Si", -15.66, -5.9, 3.51], ["Si", -11.71, -4.16, 2.57], ["Si", -12.9, -5.88, 5.78], ["Si", -14.97, -4.15, 0.37], ["Si", -4.49, 4.28, 3.72], ["Si", -12.19, -0.8, -3.56], ["Si", -12.93, -2.36, -0.51], ["Si", -3.93, 5.88, 0.45], ["Si", -15.7, -2.5, 3.52], ["Si", -12.17, -0.73, 2.85], ["Si", -12.85, -2.54, 5.85], ["Si", -14.98, -0.74, 0.31], ["Si", -15.75, 0.92, -2.71], ["Si", -11.68, 2.45, -3.83], ["Si", -12.93, 0.88, -0.32], ["Si", -14.88, 2.57, -5.94], ["Si", -15.67, 4.22, -2.8], ["Si", -12.1, 5.91, -3.54], ["Si", -12.77, 4.1, -0.35], ["Si", -20.46, 2.6, 6.65], ["Si", -15.59, 7.38, -2.8], ["Si", -12.12, 9.25, -3.6], ["Si", -13.27, 7.47, -0.56], ["Si", -14.95, -7.59, 6.72], ["Ir", -11.08, -5.8, 7.53], ["Ir", -11.23, -0.69, -1.27], ["Ir", -13.87, -5.84, 7.93], ["Ir", -8.4, -0.61, -1.79], ["Ir", -11.05, -2.65, 7.43], ["Ir", -11.15, 2.32, -1.41], ["Ir", -13.8, -2.65, 8.12], ["Ir", -8.38, 2.09, -1.87], ["Ir", -11.06, 0.84, 1.26], ["Ir", -16.64, 2.57, 4.98], ["Ir", -13.88, 0.85, 1.95], ["Ir", -13.87, 2.71, 4.5], ["Ir", -11.2, 0.8, 7.91], ["Ir", -11.05, 5.78, -1.37], ["Ir", -13.88, 0.86, 7.85], ["Ir", -8.31, 6.17, -1.69], ["Ir", -11.02, 3.98, 1.3], ["Ir", -16.71, 5.97, 5.1], ["Ir", -13.82, 3.83, 1.88], ["Ir", -13.92, 6.0, 4.64], ["Ir", -11.07, 4.6, 7.63], ["Ir", -11.17, 9.59, -1.34], ["Ir", -13.85, 4.25, 8.22], ["Ir", -8.41, 9.21, -1.85], ["Ir", -11.1, 7.96, 1.55], ["Ir", -11.15, -4.22, 4.88], ["Ir", -13.89, 7.61, 1.71], ["Ir", -8.4, -4.31, 4.37], ["Ir", -11.08, 7.52, 7.59], ["Ir", -5.59, -0.91, -1.35], ["Ir", -13.84, 7.78, 8.24], ["Ir", -8.32, -4.06, 10.69], ["Ir", -5.54, -2.41, 1.28], ["Ir", -11.19, -0.73, 5.08], ["Ir", -8.36, -2.35, 1.9], ["Ir", -8.41, -0.78, 4.42], ["Ir", -5.52, -2.56, 7.66], ["Ir", -5.63, 2.18, -1.45], ["Ir", -8.27, -2.57, 8.1], ["Ir", -8.38, -1.1, 10.86], ["Ir", -5.45, 0.54, 1.38], ["Ir", -11.11, 2.36, 4.91], ["Ir", -8.23, 0.9, 1.94], ["Ir", -8.26, 2.4, 4.69], ["Ir", -5.53, 0.97, 7.64], ["Ir", -5.59, 6.13, -1.21], ["Ir", -8.31, 0.56, 8.08], ["Ir", -8.34, 2.85, 10.82], ["Ir", -5.61, 4.4, 1.58], ["Ir", -11.14, 6.07, 4.96], ["Ir", -8.26, 3.95, 1.49], ["Ir", -8.36, 6.36, 4.44], ["Ir", -16.65, -2.48, 1.26], ["Ir", -11.14, 5.96, 11.35], ["Ir", -8.28, 4.49, 8.2], ["Ir", -8.34, 5.94, 10.75], ["Ir", -5.52, 7.85, 1.37], ["Ir", -11.19, 9.44, 5.15], ["Ir", -8.34, 7.77, 1.88], ["Ir", -8.4, 9.37, 4.53], ["Ir", -16.64, 0.73, 1.28], ["Ir", -11.08, 9.15, 11.28], ["Ir", -8.3, 7.42, 8.11], ["Ir", -19.41, 2.72, 4.62], ["Ir", -5.54, 10.91, 1.33], ["Ir", -5.63, -0.95, 5.05], ["Ir", -8.32, 11.0, 1.87], ["Ir", -2.83, -1.01, 4.42], ["Ir", -16.59, 4.42, 1.36], ["Ir", -16.74, -7.4, 5.02], ["Ir", -19.41, 4.5, 1.85], ["Ir", -13.97, -7.6, 4.42], ["Ir", -11.04, -6.1, -5.16], ["Ir", -5.51, 2.53, 4.98], ["Ir", -2.7, 0.6, 1.93], ["Ir", -13.85, -4.17, -1.79], ["Ir", -11.1, -6.14, 1.35], ["Ir", -16.69, -4.23, 4.89], ["Ir", -13.88, -6.18, 1.73], ["Ir", -13.92, -4.14, 4.45], ["Ir", -11.13, -2.5, -4.99], ["Ir", -5.63, 5.96, 5.04], ["Ir", -13.88, -2.35, -4.41], ["Ir", -14.0, -0.6, -1.9], ["Ir", -11.15, -2.15, 1.36], ["Ir", -16.69, -0.86, 5.06], ["Ir", -13.91, -2.2, 1.73], ["Ir", -13.96, -0.98, 4.41], ["Ir", -16.58, -2.7, 7.49], ["Ir", -16.75, 2.7, -1.26], ["Ir", -13.9, 0.64, -4.59], ["Ir", -13.97, 2.49, -1.68], ["Ir", -16.63, 1.05, 7.57], ["Ir", -16.69, 5.82, -1.26], ["Ir", -13.87, 4.44, -4.53], ["Ir", -13.87, 5.59, -1.86], ["Ir", -16.6, 4.25, 7.61], ["Ir", -11.16, -4.55, -1.66], ["Ir", -13.82, 7.46, -4.33], ["Ir", -8.38, -4.22, -1.81]]}, "notes_on_the_results": {"doubts": ["Above about 300 µΩ·cm, localisation and the functionals' too small gaps matter, so the true value may be far higher.", "In our other runs, in r²SCAN and PBEsol, this crystal distorted throughout a point defect's cell, so part of the value may come from the host's own distortion."]}, "run_times": ["relaxations with the learned potential PET-MAD, and not DFT, 5 runs (57 to 212 atoms): 49 to 103 s each on 4 vCPUs (AMD EPYC, Intel Xeon).", "PBEsol relaxation, in VASP, 7 runs (200 to 212 atoms): 556 to 8,954 s each on 32 vCPUs (AMD EPYC, Intel Xeon).", "r²SCAN single point with optical matrix elements, in VASP, 6 runs (200 to 212 atoms): 2,003 to 3,504 s each on 32 vCPUs (AMD EPYC, Intel Xeon).", "PBEsol single point with optical matrix elements, in VASP, 6 runs (200 to 212 atoms): 1,129 to 3,340 s each on 32 vCPUs (AMD EPYC, Intel Xeon).", "LDA single point with optical matrix elements, in VASP, 6 runs (200 to 212 atoms): 1,494 to 2,457 s each on 32 vCPUs (AMD EPYC, Intel Xeon)."]}